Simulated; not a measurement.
{"formula": "ScFeZn4", "space_group": "F-43m", "property": "orbital make-up of the electronic states", "method": {"name": "r²SCAN, with Löwdin's projections of the states", "program": "our DFT code", "known_error": "In our tests on 61 crystals, our DFT code and VASP agreed within 0.05 eV on a centre and 1 point on a share nine times in ten, but another choice of orbitals often changes a share by 10 to 60% of itself, and typically moves a centre by 0.1 eV, or by 0.3 for an early metal's d and 0.7 for a metal's p."}, "notes": ["Our DFT code projects the states on free atoms' orbitals, made orthogonal by Löwdin's method, and our own script averages over energy, so counts and shares are approximate.", "A shell's centre is the mean energy of the middle 80% of its filled states, over all its element's atoms, and its marks are the means around their 10% and 90% points. Its count includes its share of the bonds, so a formally empty shell has one too.", "In our tests against measurement (in arXiv:1505.05245 and arXiv:2007.11150), r²SCAN put the d states of Zn and Cd 1.6 to 3.2 eV too high.", "Energies are from the Fermi level, and states are counted down to −12 eV, or −17 for Sc 3d and Zn 3d. A shell may have gaps between its marks, so its centre is a mean and needn't be a level. Weight in a distant band can pull a mark far out, and the centre too.", "Densities of states are of both spins, and are converged to about 5%, except beside narrow peaks and in dips. Those at the Fermi level are averaged over about 0.1 eV, so beside a steep edge they take in its tail.", "The rest of the states lies in shells that aren't named, such as most elements' outer s, or in no orbital, as between the atoms. Most metals' empty p shells aren't projected on, so their neighbours' counts and shares take in part of that weight.", "The d shell of Sc is wide enough to take in part of the neighbours' states, so its weight in the filled states and at the Fermi level can be too high.", "The remaining notes are on the crystal's structure and ground state.", "r²SCAN puts the magnetic metals Cr, Fe and Co too low in energy beside many of their compounds, so one that has been made can seem unstable, most of all where that element is among its competing phases.", "r²SCAN can give a metal moments that are too large, or that the real one lacks, and can choose the wrong order."], "caution": "The crystal's structure or ground state is in some doubt; see the notes after the results.", "values": {"filled_shells": {"Sc 3d": {"electrons_per_atom": 2.3, "centre_eV": -1.88, "lower_mark_eV": -6.1, "upper_mark_eV": -0.3}, "Fe 3d": {"electrons_per_atom": 6.8, "centre_eV": -2.41, "lower_mark_eV": -3.6, "upper_mark_eV": -0.5}, "Zn 3d": {"electrons_per_atom": 10.0, "centre_eV": -7.8, "lower_mark_eV": -8.5, "upper_mark_eV": -7.2}}, "states_at_the_fermi_level_per_eV_per_atom": 0.42, "mean_states_per_eV_per_atom_in_ranges_from_the_fermi_level": {"−1.5 to 0 eV": 0.55, "−0.3 to 0 eV": 0.43, "0 to 0.3 eV": 0.52, "0 to 1.5 eV": 0.43}, "shares_at_the_fermi_level_percent": {"Fe 3d": 49, "Sc 3d": 23, "Zn 3d": 1, "the rest": 26}, "states_at_the_fermi_level_per_eV_per_atom_of_its_element": {"Sc 3d": 0.58, "Fe 3d": 1.24, "Zn 3d": 0.009}}, "structure": {"cell": {"a": 7.074}, "sites": [["Sc", "4a", 0, 0, 0], ["Fe", "4c", 0.25, 0.25, 0.25], ["Zn", "16e", 0.6245, 0.6245, 0.6245]], "relaxed_in": "r²SCAN", "starting_structure": "a calculated one from the Alexandria database"}, "ground_state": {"method": "r²SCAN", "program": "our DFT code", "energy_above_hull_meV_per_atom": 102, "magnetic_order": "antiferromagnetic", "kind_of_order_is_decided_in_this_method": false}, "notes_on_the_results": {"notes": ["Within 1.5 eV of the Fermi level the density of states, per eV and atom and averaged over about 0.1 eV, is highest (0.91) at the upper end of that range. Within 1.5 eV of the Fermi level it is lowest (0.11) at +1.15 eV.", "The remaining notes are on the crystal's structure and ground state.", "The magnetic order is undecided, since the lowest states are too close to rank with confidence."]}, "run_times": {"this_property": ["Our DFT code, r²SCAN single point with density of states (12 atoms, 8×8×8 k-mesh, 16×16×16 k-mesh for the density of states, spin-polarised): 2.2 min on 16 vCPUs (Intel Xeon)."]}}